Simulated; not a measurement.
{"formula": "Pd5Pt6Al", "space_group": "Immm", "property": "optical response and colour of a metal", "method": {"name": "r²SCAN", "program": "dft", "known_error": "In our tests on 21 metals, its reflectance near 633 nm missed the measured one by 4 percentage points in the median, but by 19 to 28 in copper, TiN and AuAl₂, and in an earlier test by 38 in VN."}, "notes": ["The spectrum is that of independent particles, without local fields or spin–orbit coupling. The free electrons' damping isn't calculated, but taken as 0.1 eV. The transitions between bands are smeared by 0.1 eV, and their lifetimes, which would smooth peaks and dips, are left out.", "A reflectance is a flat surface's at normal incidence, and the colour is that of its mirror reflection in daylight. They and ε are means over polarisations. The film is free-standing and has that mean ε, and the sunlight is AM1.5G. The sphere is far smaller than the wavelength, and a value for a range is a mean over photon energy.", "The lowest plasmon is taken as the first energy at which ε₁ rises through zero with an ε₂ under 2, or under 5 if that zero is sharp."], "values": {"unscreened_plasma_energy_of_free_electrons_eV": 4.69, "least_unscreened_plasma_energy_over_polarisations_eV": 4.37, "polarisation_of_plasmon_and_onset": "along a", "lowest_plasmon_eV": null, "interband_onset_eV": null, "reflectance_percent": {"450 nm": 66, "550 nm": 71, "633 nm": 74, "650 nm": 74}, "permittivity_at_633_nm": {"ε1": -19, "ε2": 22}, "interband_ε2": {"0.5 eV": 143, "0.75 eV": 80, "1 eV": 53, "1.25 eV": 41, "1.5 eV": 33, "2 eV": 21, "3 eV": 11, "5 eV": 4.5}, "plasmonic_quality_−ε1/ε2_at_633_nm": 0.86, "colour_CIELAB": {"L*": 88, "a*": 0, "b*": 4, "C*": 4}, "sunlight_absorbed_by_an_opaque_piece_percent": 25, "daylight_through_a_10_nm_film_percent": 20, "width_of_hyperbolic_range_eV": 0.0, "absorption_of_a_small_sphere_in_water_um2_per_um3": {"400 to 700 nm": 14, "700 to 1350 nm": 2.6}, "mean_interband_ε2_from_800_to_2500_nm": 62}, "structure": {"cell": {"a": 3.885, "b": 7.837, "c": 11.764}, "sites": [["Pd", "2a", 0, 0, 0], ["Pd", "4i", 0, 0, 0.3346], ["Pd", "4j", 0.5, 0, 0.1641], ["Pt", "4h", 0, 0.2405, 0.5], ["Pt", "8l", 0, 0.2541, 0.1649], ["Al", "2d", 0.5, 0, 0.5]], "relaxed_in": "r²SCAN", "starting_structure": "a calculated one from the Alexandria database"}, "ground_state": {"method": "r²SCAN", "program": "dft", "energy_above_hull_meV_per_atom": 8, "magnetic_order": "none"}, "notes_on_the_results": {"notes": ["The free electrons' plasma energy is 4.69 eV (5.1 along a, 4.5 along b and 4.4 along c). The plasmon is given for light polarised along a, where the crystal conducts best. That polarisation's ε₁ first rises through zero at 6.26 eV, but with an ε₂ of 3.9 that is too damped to count as a plasmon. With such a loss a zero counts only if its width is under a fifth of its energy, and this one's width is 3.78 eV. That polarisation has no plasmon up to 24 eV.", "For light polarised along a, the ε₂ of the transitions between bands is already over 1 at 0.3 eV, the lowest energy that is looked at, so no onset is given.", "At 633 nm, depending on the polarisation, it reflects 77% along a, 71% along b and 74% along c, a contrast of 6 points.", "The absorption of a small sphere of it in water has no strong, clear peak between 0.5 and 5 eV, but rises to 109 μm² per μm³ by 5 eV. The sphere's plasmon needs ε₁ near −3.5 and a small ε₂.", "From 6.57 eV to 7.41 eV, ε₁ is negative for one polarisation and positive for another, and that is the widest of several such stretches. But to count as hyperbolic it has to be larger in size than ε₂ in both, and no such range is 0.05 eV wide. Within that stretch it comes nearest at 7.12 eV, where ε is −0.24 + 3.7i along a, 0.46 + 3.6i along b and −0.48 + 3.7i along c."]}, "run_times": {"this_property": ["r²SCAN single point with independent-particle optics (12 atoms, 324 k-points, 162-point k-mesh for the optics, 213 bands, k·p interpolation between the k-points): 5.0 min on 4 vCPUs (Intel Xeon)."]}}